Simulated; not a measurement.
{"formula": "Nb2CAs", "space_group": "P6_3/mmc", "property": "relaxed structure and ground state", "method": {"name": "r²SCAN-L", "program": "VASP 6.6.1", "in_general": "The crystal is relaxed with density functional theory in VASP, a plane-wave PAW code, using r²SCAN-L, a meta-GGA functional that takes the density's Laplacian in place of the orbitals' kinetic energy, with spin. DFT starts from a learned potential's guess (PET-MAD or PET-OMat) where that lies near the starting structure, and from the starting structure too where the guess goes far. A few collinear magnetic orders are tried wherever a moment survives, and the relaxation keeps the starting symmetry unless such an order lowers it. All this is at 0 K, for perfectly ordered crystals, without zero-point energy, spin–orbit coupling, a Hubbard U or long-range dispersion forces. VASP gives the energies, forces and stresses, and our own optimiser moves the atoms and the cell, with the stress corrected for the finite cutoff. With moments it converges badly in VASP at these settings. In our tests on 16 small magnets a tenth of its runs failed, and only four crystals had a result after four or more hours on 16 CPUs. Four elements that it doesn't take here converged in it to energies that seem too low by over 0.1 eV per atom, and a compound could do the same.", "caveats": ["In our tests this functional took one or more elements, which it isn't run on, to energies that seem too low by over 0.1 eV per atom. A compound could do the same."]}, "values": {"volume_Å3_per_atom": 14.46, "density_g_per_cm3": 7.83, "formation_energy_eV_per_atom": -0.689, "band_gap_eV": 0.0, "magnetic_order": "none"}, "structure": {"cell": {"a": 3.349, "c": 11.909}, "sites": [["Nb", "4f", "1/3", "2/3", 0.5941], ["C", "2a", 0, 0, 0], ["As", "2c", "1/3", "2/3", 0.25]], "relaxed_in": "r²SCAN-L", "starting_structure": "a calculated one from the Materials Project", "before_relaxation": {"space_group": "P6_3/mmc", "cell": {"a": 3.357, "c": 11.932}, "sites": [["Nb", "4f", "1/3", "2/3", 0.5947], ["C", "2a", 0, 0, 0], ["As", "2c", "1/3", "2/3", 0.25]]}}, "notes_on_the_results": {"notes": ["Relaxed Nb₂CAs: space group P6_3/mmc, 8 atoms in the primitive cell, 14.46 Å³ per atom, 7.83 g/cm³", "Neighbours: Nb has 3 C at 2.23 Å, 3 As at 2.68 Å and 9 Nb (3 at 2.96 and 6 at 3.35 Å) [NbC₃As₃ octahedron, angles 77 to 97°]. C has 6 Nb at 2.23 Å. As has 6 Nb at 2.68 Å.", "Formation energy: −0.689 eV per atom, from bcc Nb (space group Im-3m), graphite (space group P6_3/mmc) and grey As (space group R-3m).", "Magnetism: no moments. No lower state came from starting with parallel spins.", "Band gap (r²SCAN-L): none, so it is a metal. The density of states at the Fermi level, averaged over about 0.1 eV, is 0.36 per eV per atom."]}, "run_times": {"this_calculation": ["VASP, r²SCAN-L single point, 4 runs (8 atoms): from 94 s (300 k-points, light settings) to 4.0 min (576 k-points) on 4 vCPUs, summing to 10 min.", "The learned potential PET-OMat, finite-difference Hessian to precondition DFT's relaxation, 2 runs (8 atoms): 7 to 11 s each on 4 vCPUs (AMD EPYC).", "VASP, r²SCAN-L relaxation, 2 runs (8 atoms): 1.7 min (243 k-points, 4 steps) and 4.8 min (576 k-points, 3 steps) on 16 vCPUs.", "VASP, r²SCAN-L single point with band energies (8 atoms, 576 k-points, bands at 108 k-points): 2.8 min on 16 vCPUs (AMD EPYC).", "Together these used 3.2 vCPU-hours."]}}